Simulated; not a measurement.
{"formula": "LaCuOS", "space_group": "P4/nmm", "property": "an insulator's quasiparticle gap, as photoemission measures it", "method": {"name": "G₀W₀, starting from the crystal as relaxed in r²SCAN", "program": "dft", "settings": {"start": "PBE"}, "as_run": ["G₀W₀ from PBE, by the DFT code, on the structure that r²SCAN relaxed in the DFT code, with the screening's full dependence on frequency and without spin–orbit coupling or phonons. G₀W₀'s gap includes the effect of the self-energy's off-diagonal terms."], "by_quantity": ["band gap, least direct gap: G₀W₀ from PBE"], "in_general": "One step of many-body perturbation theory corrects a starting functional's band edges for screened exchange and correlation. Excitons, phonons and spin–orbit coupling, which usually lower absorption edges, are left out. Started from r²SCAN it averaged 0.1 eV above 24 simple solids' measured gaps, and started from HSE06 0.3, scattering by 0.2. Those tests extrapolated the basis, where this calculation takes the DFT code's correction for it, and their errors needn't hold where compact d or f levels form a band edge. None of these tests had the self-energy's off-diagonal terms. The DFT code calculates the quasiparticle levels. Our own scripts extrapolate them in k-points, apply the DFT code's correction for the incomplete basis and the effect of its off-diagonal terms, interpolate the corrections onto the crystal's denser bands, and for heavy atoms may estimate spin–orbit coupling from its effect in r²SCAN.", "caveats": ["One step of GW depends on its start. From PBE it usually leaves gaps too narrow, most with shallow filled d levels, or where it more than doubles PBE's gap."]}, "caution": "Some of these results are doubtful; see the notes after them.", "structure": {"origin_choice": 2, "cell": {"a": 3.98, "c": 8.536}, "sites": [["La", "2c", 0.25, 0.25, 0.3515], ["Cu", "2a", 0.75, 0.25, 0], ["O", "2b", 0.75, 0.25, 0.5], ["S", "2c", 0.25, 0.25, 0.8419]], "relaxed_in": "r²SCAN", "starting_structure": "a measured one from the Crystallography Open Database"}, "values": {"band_gap_by_G₀W₀_from_PBE_in_eV": 3.04, "least_direct_gap_by_G₀W₀_from_PBE_in_eV": 3.04, "excess_of_the_least_direct_gap_over_the_band_gap_by_G₀W₀_from_PBE_in_eV": 0}, "notes_on_the_results": {"notes": ["G₀W₀ from PBE, by the DFT code, on the structure that r²SCAN relaxed in the DFT code, with the screening's full dependence on frequency and without spin–orbit coupling or phonons. G₀W₀'s gap includes the effect of the self-energy's off-diagonal terms.", "Band gap by G₀W₀: 3.04 eV, direct, at Γ.", "The off-diagonal terms bring another state to the conduction bottom.", "Convergence: 72 k-points, with the screening and the empty bands cut off at 100 eV, give an unconverged 2.64 eV between the two states that form the edges once the basis is corrected, but before the bands mix. Extrapolating the mesh, from 16 and 72 points, changes that by 0.00 eV. The DFT code's own correction for the incomplete basis, taken from two further runs on that finer mesh, one without it and one with it and with the program's own choice of bands and screening cutoff, changes it by +0.45 eV. The self-energy's off-diagonal terms, which let the bands mix, are from one more run on that mesh, with more bands, and change the gap by −0.05 eV. The numerical error is about ±0.25 eV, mostly from the basis. That error's share from the basis isn't measured for this crystal, but is taken as 40% of the correction, and at least 0.25 eV. That of the mixing is taken as 1% of the gap.", "PBE can mix the empty f levels of La with the d levels, which the off-diagonal terms can undo. Any remark on the bands' order is for the states before they mix. The compact d and f levels of Cu and La converge very slowly with the basis in GW, so where they form a band edge, the gap rests on the DFT code's correction for that basis, and may be off by a few tenths of an eV. Spin–orbit coupling changes r²SCAN's gap by under 0.02 eV.", "The self-energy's off-diagonal terms, which G₀W₀ usually leaves out, are included here. They change its band gap by −0.05 eV, and that figure may be off by an amount that isn't measured for this crystal."], "on_the_method": {"caveats": ["PBE can mix the empty f levels of La with the d levels, which the off-diagonal terms can undo. Any remark on the bands' order is for the states before they mix. The compact d and f levels of Cu and La converge very slowly with the basis in GW, so where they form a band edge, the gap rests on the DFT code's correction for that basis, and may be off by a few tenths of an eV.", "The self-energy's off-diagonal terms, which G₀W₀ usually leaves out, are included here. They change its band gap by −0.05 eV, and that figure may be off by an amount that isn't measured for this crystal.", "The numerical error is about ±0.25 eV, mostly from the basis. That error's share from the basis isn't measured for this crystal, but is taken as 40% of the correction, and at least 0.25 eV. That of the mixing is taken as 1% of the gap."], "uncertainty_of_the_calculation": {"band gap": "0.25 eV"}}}, "run_times": {"this_calculation": ["G₀W₀@PBE quasiparticle energies with their ground state, 2 runs (8 atoms, 349 bands, 100 eV screening cutoff): 99 s (16 k-points) and 14 min (72 k-points) on 4 vCPUs (Intel Xeon).", "G₀W₀@PBE quasiparticle energies without the basis correction, with their ground state (8 atoms, 72 k-points, 349 bands, 100 eV screening cutoff): 86 s on 4 vCPUs (Intel Xeon).", "G₀W₀@PBE quasiparticle energies with the basis correction, with their ground state (8 atoms, 72 k-points, 256 bands, 100 eV screening cutoff): 72 s on 4 vCPUs (Intel Xeon).", "G₀W₀@PBE quasiparticle energies with the basis correction and off-diagonal terms, with their ground state (8 atoms, 72 k-points, 316 bands, 100 eV screening cutoff): 5.4 min on 4 vCPUs (Intel Xeon).", "r²SCAN single point with band energies (8 atoms, 64 k-points, bands at 14 k-points): 10 s on 4 vCPUs (Intel Xeon).", "r²SCAN+SOC single point with band energies (8 atoms, 64 k-points, with a search for the band edges over many further k-points): 6 s on 16 vCPUs (AMD EPYC).", "Together these used 95 vCPU-minutes."]}}